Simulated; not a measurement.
{"title": "On fluorinated wurtzite ZnO(10-10), with 11.9 F per nm², one Zn atom takes 1 tfac in exchange for the surface's halide", "sort": "ligand exchange", "process": "A model of a step in thermal atomic layer etching. Materials and reagents are varied systematically, so this pair needn't be a known or workable etch.", "surface": "fluorinated wurtzite ZnO(10-10), with 11.9 F per nm². The reacting atom is one of the top Zn atoms, chosen for its bonds to F. It starts with 4 F and 1 O as neighbours, of which no F is terminal.", "notation": "Each energy is that of its equation's right side less the left, so it's negative where energy is released. What isn't in square brackets is a gas. tfac is trifluoroacetylacetonate.", "series": [{"series": "On fluorides and fluorinated surfaces, a metal atom takes 1 tfac in exchange for the surface's halide", "what_changes": "the surface", "here": "fluorinated wurtzite ZnO(10-10), with 11.9 F per nm²"}, {"series": "On fluorinated wurtzite ZnO(10-10), with 11.9 F per nm², one Zn atom takes 1 of an anionic ligand in exchange for the surface's halide", "what_changes": "the ligand", "here": "tfac"}, {"series": "On fluorinated wurtzite ZnO(10-10), with 11.9 F per nm², one Zn atom takes one tfac after another", "what_changes": "their number", "here": 1}], "method": {"slab": "The slab was cut from the bulk crystal, with 4 bilayers, of which the lowest 2 are held. Some of the top layer's O were each exchanged for two F, at places that were sought with the learned potential PET-MAD and ranked in r²SCAN+rVV10. That layer is an oxyfluoride, with about a quarter of the F below the surface. Its back has the same ending, which is held too. For this record DFT relaxed all but the 72 held atoms of the slab's 144 (Zn₆₄O₄₈F₃₂), in a periodic cell of 12.23 by 12.23 Å at 116° (1.34 nm²) that is 32.5 Å high.", "dft": "Plane-wave PAW DFT in our DFT code, with a cutoff of 570 eV (around which the plane waves fade out), the Γ point alone, Gaussian smearing of 0.02 eV and a dipole correction. Each gas is one molecule in a box, at the same cutoff. Structures were converged on r²SCAN+rVV10's own forces, to 0.03 eV/Å unless a doubt says otherwise, by our optimiser, in which a learned potential only chooses the next point. Each energy is then a single point with a search for lower electronic states, magnetic ones included. The values in HSE06-D3(BJ), rev-vdW-DF2, RPBE and ωB97M-V are such single points on r²SCAN+rVV10's structures, and not those methods' own minima or saddles. RPBE has no dispersion term, so can put a state that dispersion binds, as it does a large adsorbed molecule, far too high.", "search": "Each changed surface was searched with the potential PET-MAD-S 1.6, learned from r²SCAN without spin, with D3(BJ) added, in 144 to 624 relaxations from random starts, short hot dynamics, ligands placed anew and hops of anions. Only forms in which every ligand is whole and bonded to the reacting atom, and no other metal atom has moved by over 1.6 Å, were counted. Those counts include a deeper search, from new starts and with more moves of anions, for the surface without its Zn atom and 2 F. The vacancy was also searched without the limit on moves, which gained 0.1 eV at most. More starts were then made from these states' forms and their relatives' (with other ligands, or more or fewer, on this slab or a like one), and most were first relaxed and ranked with a second learned potential. Such a start led DFT to the given form of [the surface with 1 tfac on its Zn atom and 1 F fewer]. This record's counts and times leave out that ranking, and the starts that weren't kept. Molecules' shapes and spins were searched with the learned potential OrbMol-v2. DFT relaxed the lowest one or few of each, and its own lowest is given. A lower form may exist."}, "known_errors": ["This sort missed our check against the temperatures at which chlorosilanes and TiCl₄ begin to etch fluoride powders, which tests only an order. Over 17 cases, the energy of an atom's whole removal from one flat face in r²SCAN+rVV10 put 28 of 38 like pairs (74%) in the measured order, where the mark was 75% and chance gives 50%. Those cases rest on seven slabs, and no other ligand or sort of surface was tested.", "A search with twice the effort and another seed led DFT to a form of one of the changed surfaces over 0.1 eV lower in 11 of 46 repeated cases (by up to 1.33 eV). Those repeats were made without any deeper search. On halides, slabs with 1.5 to 2.1 times the atoms changed 12 cases' energies by 0.076 eV on average (2.1% of their mean size), and by at most 0.22. VASP, on the same structures and where it found the same total moments, changed 26 cases' energies by 0.035 eV on average (1.3% of their mean size), and by at most 0.18. A finer k-mesh changed 24 cases' energies by 0.007 eV on average (0.2% of their mean size), and by at most 0.08.", "With two or more ligands on the atom, one search alone can miss a far lower form. ", "Molecules and crystals passed our check of the changes between like cases, against measured or tabulated enthalpies, which include the vibrations that these energies lack. r²SCAN+rVV10's mean errors, with their shares of the enthalpies' mean size, were 0.17 eV (5%) for 19 sublimations of halides, 0.10 eV (9%) for 13 gaseous dimers and adducts, 0.31 eV (33%) for 9 gas reactions that each exchange two to four F for Cl (half of it from InF₃ alone) and 0.33 eV (35%) for 4 reactions that form gaseous acetylacetonates. In the first two groups its values mostly lie above the enthalpies. On r²SCAN+rVV10's structures the four shares were 4, 8, 50 and 52% in HSE06-D3(BJ); 11, 10, 39 and 46% in rev-vdW-DF2; 43, 42, 41 and 53% in RPBE; 4, 5, 35 and 24% in ωB97M-V.", "Energies are electronic ones, extrapolated to no smearing, with no zero-point, thermal or entropy terms and no spin–orbit coupling. They hold for this slab and coverage, and the slab's size wasn't varied for this case.", "These are differences between minima. No barrier was calculated, nor any decomposition of the ligands, and each gas is the one written molecule, though some would condense or form larger ones."], "values": [{"quantity": "energy to take up the last ligand from its acid", "definition": "[the starting surface] + Htfac → [the surface with 1 tfac on its Zn atom and 1 F fewer] + HF", "eV": {"r²SCAN+rVV10": -0.95, "HSE06-D3(BJ)": -0.75, "rev-vdW-DF2": -0.59, "RPBE": 0.61, "ωB97M-V": -1.04}, "agreement": "The 4 methods with dispersion agree on the sign, and span 0.45 eV, or 47% of r²SCAN+rVV10's value. RPBE, without dispersion, has the opposite sign to r²SCAN+rVV10."}, {"quantity": "energy for the atom to leave with its ligands", "definition": "[the surface with 1 tfac on its Zn atom and 1 F fewer] → [the surface without its Zn atom and 2 F] + ZnF(tfac)", "eV": {"r²SCAN+rVV10": 3.22, "HSE06-D3(BJ)": 2.84, "rev-vdW-DF2": 2.48, "RPBE": 0.58, "ωB97M-V": 3.17}, "agreement": "The 4 methods with dispersion agree on the sign, and span 0.74 eV, or 23% of r²SCAN+rVV10's value. RPBE, without dispersion, has the same sign as r²SCAN+rVV10."}, {"quantity": "energy for the atom to leave as its plain halide", "definition": "[the starting surface] → [the surface without its Zn atom and 2 F] + ZnF₂", "eV": {"r²SCAN+rVV10": 2.76, "HSE06-D3(BJ)": 2.6, "rev-vdW-DF2": 2.21, "RPBE": 1.41, "ωB97M-V": 2.68}, "agreement": "The 4 methods with dispersion agree on the sign, and span 0.55 eV, or 20% of r²SCAN+rVV10's value. RPBE, without dispersion, has the same sign as r²SCAN+rVV10."}, {"quantity": "energy of the whole removal from this site", "definition": "[the starting surface] + Htfac → [the surface without its Zn atom and 2 F] + ZnF(tfac) + HF", "eV": {"r²SCAN+rVV10": 2.27, "HSE06-D3(BJ)": 2.08, "rev-vdW-DF2": 1.88, "RPBE": 1.19, "ωB97M-V": 2.14}, "agreement": "The 4 methods with dispersion agree on the sign, and span 0.39 eV, or 17% of r²SCAN+rVV10's value. RPBE, without dispersion, has the same sign as r²SCAN+rVV10."}], "notes": ["With 1 tfac, 1 of the surface's own O has changed site. That state's energy includes this, on which the methods can differ much.", "Around the vacancy, 1 of the surface's own O has changed site. That state's energy includes this, on which the methods can differ much."], "states": {"about": "All of these are r²SCAN+rVV10's, unless a key names another method. An atom's number is its place in the cell, and a bonded neighbour is any atom within about 1.3 times the sum of the covalent radii. A slab's gap and edges are those of the whole thin slab at its k-points, surface states and underside included, so they aren't the material's own. Where a molecule has no bound empty level, its LUMO is a state of its box. The dipole is the whole cell's, and is positive where its positive end is on top. Numbers differ from state to state. Positions are those of the reacting atom, its ligands and their bonded neighbours, or of the atoms around a vacancy, with the vacuum along +z.", "each": [{"state": "the starting surface", "formula": "Zn₆₄O₄₈F₃₂", "bonded_neighbours_Å": {"Zn131": "F139 1.92, F144 1.94, F122 2.08, F107 2.23, O117 2.01"}, "bonds_that_tie_it_to_the_surface_Å": {"Zn131": [1.92, 1.94, 2.01, 2.08, 2.23]}, "bader_charges_e": {"Zn131": 1.46}, "gap_eV": {"r²SCAN+rVV10": 1.79, "HSE06-D3(BJ)": 3.08}, "band_edges_from_the_vacuum_eV": {"r²SCAN+rVV10": {"highest_filled": -7.93, "lowest_empty": -6.14}, "HSE06-D3(BJ)": {"highest_filled": -8.88, "lowest_empty": -5.8}}, "dipole_e_Å": -0.04, "positions_Å": "F107 -1.09 4.79 15.83; O117 0.61 7.13 16.27; F122 1.87 4.48 16.88; Zn131 0.19 5.58 17.47; F139 -0.90 4.21 18.26; F144 0.99 6.71 18.82"}, {"state": "the surface with 1 tfac on its Zn atom and 1 F fewer", "formula": "Zn₆₄C₅H₄O₅₀F₃₄", "other_starts_relaxed_by_dft_lie_higher_by_eV": [0.44, 0.54, 0.6, 0.6], "bonded_neighbours_Å": {"Zn131": "O117 1.93, O144 2.02, O153 2.05, F122 2.00, F107 2.06"}, "bonds_that_tie_it_to_the_surface_Å": {"Zn131": [1.93, 2.0, 2.06]}, "ligands'_bonds_to_metal_atoms_Å": ["tfac: O144–Zn131 2.02, O153–Zn131 2.05, O153–Zn136 2.06"], "rise_from_its_starting_place_Å": -0.18, "bader_charges_e": {"Zn131": 1.42, "O144": -1.22, "O153": -1.23, "sum over the ligands": -0.65}, "gap_eV": {"r²SCAN+rVV10": 1.78, "HSE06-D3(BJ)": 3.06}, "band_edges_from_the_vacuum_eV": {"r²SCAN+rVV10": {"highest_filled": -6.75, "lowest_empty": -4.97}, "HSE06-D3(BJ)": {"highest_filled": -7.66, "lowest_empty": -4.59}}, "dipole_e_Å": 0.83, "positions_Å": "F107 -1.06 4.76 15.93; O117 0.58 7.13 16.21; F122 1.88 4.46 16.91; Zn131 0.25 5.57 17.30; Zn136 -1.42 2.64 17.60; O144 0.76 6.76 18.85; C145 -0.03 6.91 19.83; C146 0.25 8.17 20.67; F147 -0.41 8.17 21.83; F148 -0.11 9.25 19.98; F149 1.56 8.25 20.94; C150 -1.10 6.10 20.19; C151 -1.52 4.92 19.56; C152 -2.69 4.18 20.08; O153 -0.95 4.43 18.50; H154 -1.67 6.40 21.06; H155 -2.42 3.15 20.30; H156 -3.45 4.15 19.29; H157 -3.11 4.65 20.98"}, {"state": "Htfac", "formula": "C₅H₅O₂F₃", "bonded_neighbours_Å": {"H1": "O11 1.02"}, "bader_charges_e": {"H1": 0.65, "O11": -1.19}}, {"state": "HF", "formula": "HF", "bonded_neighbours_Å": {"H1": "F2 0.92"}, "bader_charges_e": {"H1": 0.72, "F2": -0.72}}, {"state": "the surface without its Zn atom and 2 F", "formula": "Zn₆₃O₄₈F₃₀", "other_starts_relaxed_by_dft_lie_higher_by_eV": [0.12, 0.54, 0.57], "bonded_neighbours_Å": {"F141": "Zn113 2.04, Zn101 2.05, Zn132 2.16", "F122": "Zn110 1.92, Zn115 1.98", "Zn113": "O126 1.84, O97 1.94, F124 1.99, F141 2.04", "Zn112": "O127 1.84, O95 1.94, F124 1.99, F106 2.04", "Zn101": "O99 1.93, O79 1.94, O76 1.96, F141 2.05", "Zn135": "O128 1.86, O120 1.96, F139 1.93, F106 2.23", "Zn91": "O78 1.94, O96 1.94, O76 1.95, F106 2.04", "O117": "Zn90 1.93, Zn109 1.94, Zn132 1.97, Zn130 2.05"}, "gap_eV": {"r²SCAN+rVV10": 1.8, "HSE06-D3(BJ)": 3.09}, "dipole_e_Å": 0.03, "positions_Å": "Zn91 -0.54 4.08 14.19; Zn101 1.22 6.85 14.25; Zn112 -2.98 5.39 16.13; Zn113 -1.09 8.41 16.19; O117 2.30 10.07 16.04; F122 2.46 4.15 17.10; Zn135 -1.55 2.36 17.23; F141 0.70 7.43 16.14"}, {"state": "ZnF(tfac)", "formula": "ZnC₅H₄O₂F₄", "bonded_neighbours_Å": {"Zn1": "F2 1.75, O3 1.91, O12 1.91"}, "bader_charges_e": {"Zn1": 1.38, "F2": -0.72, "O3": -1.19, "O12": -1.21}, "homo_lumo_gap_eV": {"r²SCAN+rVV10": 3.7, "HSE06-D3(BJ)": 4.59}, "positions_Å": "Zn1 7.54 10.59 7.92; F2 6.30 11.64 7.26; O3 8.37 9.01 7.24; C4 9.26 8.40 7.91; C5 9.79 7.16 7.17; F6 8.78 6.31 6.92; F7 10.32 7.52 5.99; F8 10.72 6.50 7.86; C9 9.78 8.70 9.15; C10 9.38 9.82 9.92; C11 10.01 10.06 11.26; O12 8.50 10.66 9.57; H13 10.53 8.05 9.56; H14 9.23 10.16 12.01; H15 10.54 11.01 11.22; H16 10.70 9.27 11.54"}, {"state": "ZnF₂", "formula": "ZnF₂", "bonded_neighbours_Å": {"Zn1": "F3 1.71, F2 1.71"}, "bader_charges_e": {"Zn1": 1.36, "F3": -0.68}}]}, "run_times": ["r²SCAN+rVV10 relaxation in our DFT code, with the learned potential PET-MAD choosing the steps, 13 runs (141 to 157 atoms): 41 to 212 s each on 16 vCPUs (AMD EPYC, AMD EPYC 9755, Intel Xeon, Intel Xeon 6975P-C).", "r²SCAN+rVV10 single point in our DFT code, with a search for lower electronic states, 13 runs (141 to 157 atoms): 67 to 220 s each on 16 vCPUs (AMD EPYC, AMD EPYC 9755, Intel Xeon, Intel Xeon 6975P-C).", "search for low forms with the learned potential PET-MAD and D3(BJ), 6 runs (141 to 157 atoms): 1,635 to 4,819 s each on 16 vCPUs (AMD EPYC).", "search for low forms with the learned potential PET-MAD and D3(BJ) (144 atoms): 1,918 s on 32 vCPUs (AMD EPYC).", "rev-vdW-DF2 single point in our DFT code, with a search for lower electronic states, 4 runs (141 to 157 atoms): 48 to 176 s each on 16 vCPUs (AMD EPYC, AMD EPYC 9755, Intel Xeon 6975P-C).", "RPBE single point in our DFT code, with a search for lower electronic states, 4 runs (141 to 157 atoms): 33 to 114 s each on 16 vCPUs (AMD EPYC, AMD EPYC 9755, AMD EPYC 9R45).", "HSE06-D3(BJ) single point in our DFT code, with a search for lower electronic states (144 atoms): 15 s on one H200.", "ωB97M-V single point in our DFT code, with a search for lower electronic states (144 atoms): 29 s on one H200.", "HSE06-D3(BJ) single point in our DFT code, with a search for lower electronic states (157 atoms): 20 s on one H100.", "ωB97M-V single point in our DFT code, with a search for lower electronic states (157 atoms): 44 s on one H100.", "search for a molecule's low forms with the learned potential OrbMol-v2, 4 runs (2 to 16 atoms): 10 to 101 s each on 8 vCPUs (AMD EPYC).", "r²SCAN+rVV10 relaxation of a molecule in our DFT code, with the learned potential OrbMol-v2 choosing the steps, 4 runs (2 to 16 atoms): 12 to 47 s each on 16 vCPUs (AMD EPYC, Intel Xeon).", "r²SCAN+rVV10 single point of a molecule in our DFT code, with a search for lower electronic states, 2 runs (15 to 16 atoms): 29 to 43 s each on 16 vCPUs (AMD EPYC).", "rev-vdW-DF2 single point of a molecule in our DFT code, with a search for lower electronic states, 2 runs (15 to 16 atoms): 20 to 22 s each on 16 vCPUs (AMD EPYC).", "RPBE single point of a molecule in our DFT code, with a search for lower electronic states, 2 runs (15 to 16 atoms): 10 to 30 s each on 16 vCPUs (AMD EPYC).", "HSE06-D3(BJ) single point of a molecule in our DFT code, with a search for lower electronic states (15 atoms): 19 s on one H200.", "ωB97M-V single point of a molecule in our DFT code, with a search for lower electronic states (15 atoms): 22 s on one H200.", "r²SCAN+rVV10 single point of a molecule in our DFT code, with a search for lower electronic states, 2 runs (2 to 3 atoms): 30 to 32 s each on 8 vCPUs (AMD EPYC).", "rev-vdW-DF2 single point of a molecule in our DFT code, with a search for lower electronic states, 2 runs (2 to 3 atoms): 16 to 18 s each on 8 vCPUs (AMD EPYC).", "RPBE single point of a molecule in our DFT code, with a search for lower electronic states, 2 runs (2 to 3 atoms): 9 to 10 s each on 8 vCPUs (AMD EPYC).", "HSE06-D3(BJ) single point of a molecule in our DFT code, with a search for lower electronic states, 2 runs (2 to 3 atoms): 19 to 22 s each on 8 vCPUs (AMD EPYC).", "ωB97M-V single point of a molecule in our DFT code, with a search for lower electronic states, 2 runs (2 to 3 atoms): 60 to 66 s each on 8 vCPUs (AMD EPYC).", "HSE06-D3(BJ) single point in our DFT code, with a search for lower electronic states, 2 runs (141 atoms): 345 to 509 s each on 16 vCPUs (AMD EPYC, Intel Xeon).", "ωB97M-V single point in our DFT code, with a search for lower electronic states, 2 runs (141 atoms): 937 to 1,202 s each on 16 vCPUs (AMD EPYC).", "HSE06-D3(BJ) single point of a molecule in our DFT code, with a search for lower electronic states (16 atoms): 107 s on 16 vCPUs (Intel Xeon).", "ωB97M-V single point of a molecule in our DFT code, with a search for lower electronic states (16 atoms): 149 s on 16 vCPUs (AMD EPYC)."]}